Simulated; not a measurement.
{"formula": "Ba3Cd2As4", "space_group": "C2/m", "property": "phonon-limited electrical resistivity", "method": {"name": "An attempt at harmonic phonons and their coupling to the electrons by linear response in r²SCAN, without spin–orbit coupling, and then at the Boltzmann equation, whose result our own script scales to the converged plasma energy", "program": "dft", "known_error": "In our tests, several metals that have been made had an imaginary phonon in PBEsol, and of the 48 that didn't, three had one in r²SCAN."}, "notes": ["The second relaxation and the linear response have no dispersion forces."], "caution": "Some of these results are doubtful; see the notes after them.", "values": {"resistivity_300K_microohm_cm": null}, "structure": {"cell": {"a": 17.075, "b": 4.6, "c": 7.29, "beta": 112.24}, "sites": [["Ba", "2a", 0, 0, 0], ["Ba", "4i", 0.1425, 0, 0.5782], ["Cd", "4i", 0.3313, 0, 0.0292], ["As", "4i", 0.2073, 0, 0.1907], ["As", "4i", 0.4946, 0, 0.3256]], "relaxed_in": "r²SCAN+rVV10", "starting_structure": "a measured one from the Crystallography Open Database"}, "ground_state": {"method": "r²SCAN+rVV10", "program": "dft", "energy_above_hull_meV_per_atom": 0, "magnetic_order": "none"}, "notes_on_the_results": {"notes": ["No value is given. It is a semimetal or a poor metal, with a plasma energy of 0.7 eV in r²SCAN, whose few carriers depend too much on the functional and the mesh. There were 2 runs, in which the phonons' mesh, the k-points and the Fermi surface's mesh stood for supercells of the following widths. At 11, 33 and 88 Å, some phonons came out imaginary between the calculated wavevectors. At 14, 28 and 111 Å, the plasma energy was too low, and λ was 0.22.", "The run's numbers follow all the same. They may be far off.", "The DFT code relaxed the crystal again in r²SCAN, where its volume is 1.9% larger. Linear response gave its harmonic phonons and their coupling to the electrons, on a mesh that stands for a supercell 14 Å wide. The electrons' smearing of 0.4 eV, with which the phonons were calculated, can hide a weak charge-density wave. For the sums over the Fermi surface, the phonons and their coupling were interpolated onto a much denser mesh.", "By the Boltzmann equation, phonons give a perfect crystal 525 μΩ cm at 300 K, as the inverse of its mean conductivity. Its principal values are 299 at 2° to c, 450 along b and 6837 at 20° to a.", "Carriers, in r²SCAN: a plasma energy of 0.67 eV, 0.08 states per eV per atom at the Fermi level, and a root mean square speed of 0.26 × 10⁶ m/s. The plasma energy is a root mean square over directions. Its principal values are 0.216 at 19° to a, 0.647 along b and 0.947 at 3° to c.", "Scattering: λ = 0.22, and λ_tr = 0.22 with each collision counted by how much it turns the current. Half of λ_tr comes from phonons under 10.4 meV. The lifetime, by Drude's formula, is 20.5 fs.", "In μΩ cm, the resistivity is 1207 λ_tr over the square of the plasma energy in eV, times 0.98 for how fully 300 K excites the phonons, and times 0.91 for the rest: the current favours the states that scatter least, and the bands change within kT of the Fermi level. With only the temperature and the phonons' excitation changed, as in Ziman's formula, it rises by 0.346% per K at 300 K, and falls to 106 μΩ cm at 77 K, where that formula errs high. Half of the resistivity at 77 K comes from phonons under 9.0 meV.", "The mean free path, weighted by the current, is 4.93 nm. A square wire 8 nm wide along b, the best of three directions at right angles, would have 645 μΩ cm, if its walls scatter every electron diffusely. Wires in other directions may differ: in our two tests on cubic metals, they gave up to 7% more in NiAl, and about twice as much in ReO₃.", "By Drude's formula, the resistivity is scaled from the plasma energy on the Fermi surface's mesh to the converged one. The mean free path isn't scaled, and its change with the mesh isn't given. With an eighth of the points on the mesh for the Fermi surface, the resistivity comes out within 1%, and the wire's differs by 1%. The density of states on the mesh for the Fermi surface is 6% below the converged one, so λ is probably about as much too low. The figure that is given for the states at the Fermi level is the converged one, and not the mesh's. These numbers are from the run at 14, 28 and 111 Å. At q = (0.5, 0.5, 0), q = (0.5, 0.5, −0.5), q = (1, 0, 0) and q = (1, 0, −0.5) in the reciprocal axes of the cell that is given, where a distortion would double the primitive cell, the phonons are merely interpolated, so an instability there could be missed.", "The remaining notes are on the crystal's structure and ground state.", "The ground state's bands, in r²SCAN+rVV10, touch or overlap only slightly, and that functional can close a real gap."]}, "run_times": {"this_property": ["r²SCAN single point (9 atoms, 50 k-points): 11 s on 4 vCPUs (AMD EPYC).", "r²SCAN single point (9 atoms, 392 k-points): 16 s on 16 vCPUs (AMD EPYC).", "r²SCAN relaxation (9 atoms, 160 k-points, 6 steps): 17 s on 16 vCPUs (AMD EPYC).", "r²SCAN DFPT electron–phonon coupling with its ground state, Boltzmann resistivity and Eliashberg equations, completed despite an imaginary phonon (9 atoms, 162 k-points, 6-point q-mesh, 3,072-point fine k- and q-mesh): 6.6 h on 60 vCPUs (Intel Xeon).", "r²SCAN DFPT electron–phonon coupling with its ground state, Boltzmann resistivity and Eliashberg equations (9 atoms, 72 k-points, 9-point q-mesh, 4,608-point fine k- and q-mesh): 9.3 h on 60 vCPUs (Intel Xeon).", "Together these used 953 vCPU-hours."]}}